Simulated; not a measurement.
{"formula": "LaCuMg2Se4", "space_group": "Cmcm", "property": "electric field gradients and quadrupole couplings", "method": {"name": "r²SCAN", "program": "dft", "known_error": "In our tests on 74 crystals, 83 quadrupole couplings of various elements lay typically 10% from the measured ones, and within 25% four times in five, though small ones can be far off."}, "notes": ["The gradients are for atoms at rest. Vzz is the tensor's principal value of largest size. A coupling is the size of eQVzz/h, for the isotope's tabulated quadrupole moment Q (Stone, IAEA, INDC(NDS)-0833, 2021). A site's number counts its element's sites in the structure's order.", "The remaining notes are on the crystal's structure and ground state.", "r²SCAN puts Cu's and Ag's filled d levels too high, so such a compound's gap is typically 0.6 to 1.1 eV too narrow, and can close."], "caution": "Some of these results are doubtful; see the notes after them.", "structure": {"cell": {"a": 4.01, "b": 13.065, "c": 13.51}, "sites": [["La", "4c", 0, 0.1211, 0.25], ["Cu", "4c", 0, 0.8487, 0.25], ["Mg", "8f", 0, 0.3742, 0.0583], ["Se", "4a", 0, 0, 0], ["Se", "4c", 0, 0.4494, 0.25], ["Se", "8f", 0, 0.2722, 0.6137]], "relaxed_in": "r²SCAN", "starting_structure": "a calculated one from the Alexandria database"}, "values": {"sites": {"La": {"Vzz_1e21_V_per_m2": -8.51, "asymmetry": 0.34, "isotope": "139La", "quadrupole_coupling_size_MHz": 42.4, "highest_NQR_line_MHz": 8.97}, "Cu": {"Vzz_1e21_V_per_m2": 1.11, "asymmetry": 0.47, "Vzz_axis": "along a", "isotope": "63Cu", "quadrupole_coupling_size_MHz": 5.9, "highest_NQR_line_MHz": 3.06}, "Mg": {"Vzz_1e21_V_per_m2": 0.24, "asymmetry": 0.23, "isotope": "25Mg", "quadrupole_coupling_size_MHz": 1.17, "highest_NQR_line_MHz": 0.348}, "Se1": {"Vzz_1e21_V_per_m2": 4.38, "asymmetry": 0.71}, "Se2": {"Vzz_1e21_V_per_m2": -6.08, "asymmetry": 0.86}, "Se3": {"Vzz_1e21_V_per_m2": 5.94, "asymmetry": 0.23}}}, "ground_state": {"method": "r²SCAN", "program": "dft", "energy_above_hull_meV_per_atom": 48, "magnetic_order": "none"}, "notes_on_the_results": {"notes": ["By Löwdin's projections, Cu's d orbitals hold 9.82 electrons, and dxy + dx²−y² − (dxz + dyz)/2 − dz² is +0.03, with z along the axis of Vzz. These counts move charge from anions to cations, so they compare only between sites with like neighbours, and to about 0.03 electron. A positive imbalance makes Vzz more positive, but uneven p orbitals, which aren't counted, often outweigh it.", "Where the asymmetry is near 1, Vzz's sign and axis say little."]}, "run_times": {"this_property": ["r²SCAN single point with electric field gradients (16 atoms, 108 k-points): 33 s on 4 vCPUs (Intel Xeon).", "r²SCAN single point (16 atoms, 108 k-points): 52 s on 4 vCPUs (Intel Xeon).", "Together these used 5.7 vCPU-minutes."]}}